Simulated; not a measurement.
{"formula": "Gd2SnS5", "space_group": "Pbam", "property": "a calculation that gave no result", "of": {"calculation": "magnetocrystalline anisotropy", "settings": {"functional": "r2SCAN", "self-consistent": true}}, "method": {"name": "magnetocrystalline anisotropy, for the crystal as relaxed in r²SCAN", "program": "dft"}, "notes": ["The remaining notes are on the crystal's structure and ground state.", "r²SCAN can choose the wrong magnetic order, or give one to a crystal that really has none."], "caution": "The crystal's structure or ground state is in some doubt; see the notes after the results.", "structure": {"cell": {"a": 7.794, "b": 11.368, "c": 3.836}, "sites": [["Gd", "4g", 0.0311, 0.327, 0], ["Sn", "2b", 0, 0, 0.5], ["S", "2d", 0, 0.5, 0.5], ["S", "4g", 0.1701, 0.0939, 0], ["S", "4h", 0.1737, 0.8058, 0.5]], "relaxed_in": "r²SCAN", "starting_structure": "a measured one from the Crystallography Open Database"}, "ground_state": {"method": "r²SCAN", "program": "dft", "energy_above_hull_meV_per_atom": 2, "magnetic_order": "antiferromagnetic"}, "notes_on_the_results": {"notes": ["The anisotropy is not settled, since the spins' response to spin–orbit coupling comes out unstable. An unstable response may be the method's fault, or the calculated collinear order may be no minimum.", "The remaining notes are on the crystal's structure and ground state.", "In r²SCAN, a gap as narrow as this crystal's is often half the real one, or less."]}, "run_times": {"this_calculation": ["r²SCAN single point with force-theorem magnetic anisotropy, stopped by an error, 3 runs (16 atoms, 48 k-points, spin-polarised): 87 s to 1.9 min each on 16 vCPUs (AMD EPYC), summing to 5.2 min."]}}